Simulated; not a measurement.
{"material": "amorphous SiO₂/largely crystalline HfO₂ with an oxide layer of 50% Sr and 50% Ti", "family": "dipole layers between amorphous silica and largely crystalline hafnia", "design": {"dopant": "Sr", "codopant": "Ti", "share": 50}, "added_cations_1e14_per_cm2": {"Sr": 3.63, "Ti": 3.63}, "method": "Learned potentials made this structure. NEP89 quenched the two films, and PET-MAD relaxed them, and then, with every mass set to 25 u, melted the middle of the stack at 5000 K, held it at 3200 K for 4.5 ps, cooled it to 1400 K in 9 ps and then to 100 K, and relaxed it. r²SCAN at 500 eV (PAW, Γ point, dipole correction) then relaxed it for up to 12 steps, towards 0.12 eV/Å. Atoms tagged 0 stayed where the potentials put them, and those tagged 2 moved as one body. The undoped stacks' and crystalline oxides' values were calculated beforehand in the DFT code, with the same PAW files. A threshold shift is the vacuum step of a blank, which is the same stack with a layer of HfO₂, less this stack's.", "check_against_measurements": "This method missed its check: for six elements, differences between mean shifts were 0.32 V off, where 0.25 was allowed and predicting no change gives 0.44. That supports a large change's direction, and not its size. The other quantities are unchecked. Measured with Sr alone, in other stacks: the most negative of five caps of unknown dose (Kirsch et al., Applied Physics Letters, 2008), whose shifts were 0.25 to 0.6 V in size (Sivasubramani et al., VLSI Symposium 2007). Measured with Ti alone, in other stacks: about +0.25 V for 1 nm of its oxide (Maeng et al., Applied Physics Letters 96, 082905, 2010).", "limits": "There is no silicon channel, gate metal or fixed charge, and the layer was put at the interface by hand. The potentials have no explicit long-range electrostatics. PET-MAD's energies favour large dipoles more than r²SCAN's do, so it probably exaggerates differences between layers. The slab's free faces can set its gap. The melt's height is fixed by an assumed volume for each oxide, which the added thickness mostly repeats.", "note": "This is one small glass. Its step scatters from glass to glass by 0.6 to 1.2 V, depending on the layer, so only the mean of many is a prediction. A state's shares are as the DFT code divides it among the atoms, and another division would give other shares.", "zero_of_the_shifts": "The blank only adds HfO₂ to HfO₂, which should shift nothing, yet its vacuum step lies 0.26 ± 0.05 V from that of the stack with no layer, for an unknown cause. So the zero of these shifts is unsure by about that much, and those from the blank were mostly more negative than the measured ones.", "threshold_shift_of_all_cells_V": {"mean": -0.597, "standard_error": 0.075, "cells": 128, "mean_from_the_stack_with_no_layer": -0.332}, "r2SCAN": {"vacuum_step_hafnia_less_silica_eV": 0.59, "slab_gap_eV": 2.715, "highest_filled_state_shares": {"O": 0.95, "Si": 0.0, "Hf": 0.05, "Ti": 0.0, "Sr": 0.0}, "lowest_empty_state_shares": {"O": 0.18, "Si": 0.0, "Hf": 0.03, "Ti": 0.79, "Sr": 0.0}, "threshold_shift_V": -2.018, "largest_force_left_eV_per_angstrom": 0.117, "dopants": {"Sr": {"effective_coordination_number": 5.63, "oxygen_bond_angstrom": 2.547, "share_of_its_oxygens_on_Si": 0.74, "share_of_its_oxygens_on_Hf": 0.48}, "Ti": {"effective_coordination_number": 4.47, "oxygen_bond_angstrom": 1.901, "share_of_its_oxygens_on_Si": 0.21, "share_of_its_oxygens_on_Hf": 0.74}}, "Si_O_Si_bridges": 40, "oxygens_on_one_Si": 16, "O_O_bonds": 0}, "structure_from_the_learned_potentials": {"cell_angstrom": [10.5, 10.5, 29.0], "elements": "O Si Si Si O O O Si O O O Si Si O Si O Si Si Si O Si O O Si O O O Si Si O O O O O Si O O Si O O Si O O O O Si O O Si O O O O Si O Si O O O Si Si O O Si O O O O O O O O O O O O O O O Hf O O O Hf O O O Hf O O Hf O Hf O O O O Hf O O O Hf O O Hf O O Hf Hf Hf O O O Hf O Hf O O O O O Hf Hf Hf Hf O O O Hf Hf O O Hf O O O Hf Hf Hf O Hf O O O O Ti Ti O O O O O Ti O O Sr O Sr O Ti O Sr Sr O", "tags": "00111100000110111001000110100110001110100111110011010100111110001101111012212111111212121221211121122221122121122121221212122111122212221121222111111111111111111111", "positions_angstrom": [[3.377, 3.662, 5.847], [4.443, 4.417, 6.831], [7.262, 6.676, 8.956], [4.022, 9.122, 11.796], [7.591, 6.001, 13.009], [1.6, 7.09, 12.947], [4.053, 10.207, 8.296], [3.452, 9.07, 7.293], [10.32, 10.194, 5.66], [0.429, 7.787, 6.944], [9.6, 4.135, 7.158], [1.445, 2.016, 11.214], [4.955, 0.37, 9.484], [0.727, 4.237, 5.203], [4.177, 4.327, 12.607], [4.476, 1.887, 9.784], [9.614, 7.736, 10.409], [1.226, 7.245, 8.292], [0.24, 4.218, 8.277], [2.62, 4.712, 13.096], [5.361, 7.169, 6.775], [0.87, 9.965, 8.115], [9.397, 2.346, 5.17], [8.379, 9.578, 12.533], [0.796, 1.131, 9.998], [4.699, 8.564, 6.388], [8.37, 2.163, 10.033], [9.644, 3.925, 5.571], [10.428, 0.563, 8.79], [0.037, 2.608, 11.855], [9.08, 10.338, 9.305], [4.219, 6.012, 6.708], [7.773, 5.666, 7.803], [6.551, 6.678, 5.783], [6.618, 1.761, 15.964], [4.315, 4.43, 10.948], [10.138, 3.947, 9.708], [0.819, 9.331, 6.615], [4.573, 2.839, 13.044], [2.749, 7.837, 8.13], [1.814, 3.294, 6.05], [8.402, 7.775, 9.316], [3.837, 9.759, 13.285], [4.756, 7.658, 11.956], [5.109, 5.382, 13.337], [1.868, 5.952, 14.018], [6.019, 4.172, 6.438], [0.948, 5.666, 8.388], [7.856, 0.626, 10.014], [6.537, 0.462, 9.1], [9.992, 1.498, 7.537], [9.49, 6.292, 11.14], [1.41, 1.772, 5.639], [3.805, 3.334, 9.818], [2.364, 9.515, 6.164], [7.235, 5.285, 6.293], [9.564, 8.856, 11.57], [2.888, 2.084, 15.249], [0.576, 7.757, 9.694], [9.371, 3.112, 10.849], [8.086, 5.592, 11.564], [4.112, 3.984, 8.355], [5.928, 7.349, 8.303], [10.37, 1.303, 5.956], [7.023, 5.85, 10.345], [6.682, 3.282, 15.486], [1.483, 3.366, 7.648], [7.73, 0.217, 11.558], [4.952, 10.098, 10.884], [8.431, 4.019, 11.793], [2.272, 3.165, 10.36], [8.346, 4.826, 5.177], [0.342, 1.571, 15.314], [3.359, 5.362, 22.013], [10.357, 0.111, 22.01], [9.116, 9.094, 19.431], [6.857, 7.889, 21.823], [3.117, 6.956, 17.996], [8.053, 1.048, 15.942], [7.207, 8.416, 19.737], [3.863, 4.375, 18.658], [0.18, 0.643, 17.612], [5.75, 7.562, 14.91], [10.358, 3.888, 23.398], [5.09, 6.872, 20.108], [8.606, 2.594, 23.77], [8.713, 1.27, 20.09], [1.608, 1.225, 22.292], [1.671, 3.875, 16.964], [5.107, 7.847, 23.778], [3.359, 3.886, 23.395], [7.21, 8.552, 12.85], [5.11, 1.224, 22.292], [1.596, 1.254, 20.186], [6.545, 10.188, 19.176], [5.441, 0.938, 15.166], [3.356, 2.635, 21.809], [3.12, 2.518, 19.627], [0.428, 5.643, 14.768], [1.612, 5.034, 23.829], [3.358, 0.108, 22.007], [8.608, 6.48, 22.31], [1.607, 2.594, 23.763], [5.695, 8.71, 17.123], [10.109, 7.084, 16.052], [8.608, 10.291, 23.826], [10.359, 5.364, 22.017], [10.35, 7.421, 19.657], [10.357, 9.144, 23.405], [3.089, 8.029, 19.72], [8.308, 6.169, 15.82], [5.108, 2.593, 23.764], [10.35, 2.639, 21.811], [9.699, 10.454, 15.79], [5.108, 5.033, 23.828], [5.687, 5.455, 18.741], [10.349, 7.891, 21.824], [8.605, 7.848, 23.785], [5.414, 5.994, 16.847], [6.857, 2.637, 21.81], [7.178, 6.99, 18.313], [8.607, 1.227, 22.295], [6.846, 1.883, 19.483], [5.11, 6.476, 22.306], [6.859, 3.886, 23.398], [1.578, 3.918, 19.592], [3.077, 1.547, 17.845], [6.76, 3.839, 19.05], [3.902, 1.173, 13.87], [3.358, 9.142, 23.402], [6.86, 5.362, 22.015], [1.609, 10.289, 23.823], [10.466, 0.228, 19.513], [5.107, 10.289, 23.824], [1.605, 7.848, 23.777], [8.61, 5.035, 23.83], [4.044, 7.674, 16.289], [4.718, 10.442, 17.661], [6.858, 9.142, 23.404], [3.431, 9.533, 16.363], [1.608, 6.477, 22.306], [6.859, 0.109, 22.01], [3.356, 7.887, 21.821], [8.606, 6.718, 20.285], [1.639, 6.487, 20.153], [1.613, 2.056, 16.568], [6.049, 7.118, 13.225], [4.963, 1.686, 20.138], [0.426, 8.782, 15.434], [9.244, 10.176, 13.734], [8.559, 8.611, 16.448], [2.954, 6.334, 15.175], [7.092, 7.464, 16.503], [3.92, 9.673, 19.239], [2.272, 1.273, 12.342], [8.722, 4.115, 14.559], [2.621, 8.894, 11.103], [1.175, 9.429, 13.076], [1.206, 9.009, 19.591], [2.01, 5.097, 18.419], [0.267, 6.492, 17.851], [2.655, 6.558, 10.96], [4.376, 4.156, 15.698], [6.052, 1.632, 17.526]]}, "structure_after_r2SCAN": {"cell_angstrom": [10.5, 10.5, 29.0], "elements": "O Si Si Si O O O Si O O O Si Si O Si O Si Si Si O Si O O Si O O O Si Si O O O O O Si O O Si O O Si O O O O Si O O Si O O O O Si O Si O O O Si Si O O Si O O O O O O O O O O O O O O O Hf O O O Hf O O O Hf O O Hf O Hf O O O O Hf O O O Hf O O Hf O O Hf Hf Hf O O O Hf O Hf O O O O O Hf Hf Hf Hf O O O Hf Hf O O Hf O O O Hf Hf Hf O Hf O O O O Ti Ti O O O O O Ti O O Sr O Sr O Ti O Sr Sr O", "tags": "00111100000110111001000110100110001110100111110011010100111110001101111012212111111212121221211121122221122121122121221212122111122212221121222111111111111111111111", "positions_angstrom": [[3.377, 3.662, 5.847], [4.443, 4.417, 6.831], [7.254, 6.672, 8.959], [3.939, 9.106, 11.78], [7.477, 5.942, 13.015], [1.482, 7.083, 12.932], [4.053, 10.207, 8.296], [3.452, 9.07, 7.293], [10.32, 10.194, 5.66], [0.429, 7.787, 6.944], [9.6, 4.135, 7.158], [1.424, 2.013, 11.207], [4.937, 0.369, 9.498], [0.727, 4.237, 5.203], [4.074, 4.315, 12.631], [4.469, 1.89, 9.784], [9.587, 7.731, 10.418], [1.226, 7.245, 8.292], [0.24, 4.218, 8.277], [2.498, 4.703, 13.063], [5.361, 7.169, 6.775], [0.87, 9.965, 8.115], [9.397, 2.346, 5.17], [8.302, 9.542, 12.509], [0.789, 1.123, 9.992], [4.699, 8.564, 6.388], [8.352, 2.163, 10.02], [9.644, 3.925, 5.571], [10.428, 0.563, 8.79], [0.014, 2.604, 11.83], [9.068, 10.347, 9.282], [4.219, 6.012, 6.708], [7.773, 5.666, 7.803], [6.551, 6.678, 5.783], [6.513, 1.725, 15.951], [4.266, 4.418, 10.966], [10.114, 3.957, 9.698], [0.819, 9.331, 6.615], [4.472, 2.835, 13.07], [2.749, 7.837, 8.13], [1.814, 3.294, 6.05], [8.39, 7.772, 9.309], [3.754, 9.719, 13.274], [4.666, 7.638, 11.919], [4.978, 5.393, 13.358], [1.726, 5.934, 14.002], [6.019, 4.172, 6.438], [0.948, 5.666, 8.388], [7.841, 0.624, 10.0], [6.514, 0.45, 9.1], [9.992, 1.498, 7.537], [9.427, 6.304, 11.17], [1.41, 1.772, 5.639], [3.789, 3.333, 9.822], [2.364, 9.515, 6.164], [7.235, 5.285, 6.293], [9.53, 8.869, 11.555], [2.834, 2.003, 15.262], [0.54, 7.739, 9.684], [9.347, 3.116, 10.838], [8.026, 5.585, 11.578], [4.112, 3.984, 8.355], [5.928, 7.349, 8.303], [10.37, 1.303, 5.956], [6.983, 5.848, 10.338], [6.515, 3.257, 15.495], [1.483, 3.366, 7.648], [7.686, 0.203, 11.535], [4.891, 10.077, 10.88], [8.398, 4.016, 11.772], [2.245, 3.152, 10.33], [8.346, 4.826, 5.177], [0.331, 1.372, 15.23], [3.16, 5.326, 21.978], [10.159, 0.075, 21.975], [8.922, 9.058, 19.388], [6.659, 7.853, 21.788], [2.953, 6.914, 17.96], [7.996, 1.102, 15.956], [7.021, 8.376, 19.718], [3.671, 4.326, 18.578], [0.032, 0.606, 17.598], [5.631, 7.582, 14.875], [10.16, 3.852, 23.364], [4.89, 6.816, 20.08], [8.408, 2.558, 23.735], [8.529, 1.233, 20.049], [1.41, 1.189, 22.258], [1.468, 3.759, 16.947], [4.909, 7.811, 23.744], [3.16, 3.85, 23.361], [7.144, 8.484, 12.753], [4.912, 1.188, 22.258], [1.409, 1.234, 20.142], [6.368, 10.159, 19.152], [5.437, 0.864, 15.067], [3.158, 2.599, 21.774], [2.944, 2.481, 19.608], [0.281, 5.613, 14.727], [1.414, 4.998, 23.795], [3.16, 0.072, 21.972], [8.41, 6.444, 22.275], [1.409, 2.558, 23.729], [5.545, 8.661, 17.124], [9.937, 7.041, 16.03], [8.41, 10.255, 23.792], [10.161, 5.328, 21.982], [10.155, 7.389, 19.632], [10.159, 9.108, 23.37], [2.893, 7.978, 19.696], [8.146, 6.128, 15.793], [4.91, 2.557, 23.73], [10.152, 2.603, 21.777], [9.578, 10.394, 15.81], [4.91, 4.997, 23.794], [5.5, 5.432, 18.7], [10.151, 7.855, 21.789], [8.407, 7.812, 23.75], [5.257, 5.969, 16.801], [6.658, 2.601, 21.775], [7.0, 6.932, 18.294], [8.409, 1.191, 22.26], [6.664, 1.86, 19.47], [4.912, 6.44, 22.272], [6.661, 3.85, 23.363], [1.419, 3.903, 19.597], [2.941, 1.49, 17.84], [6.538, 3.806, 18.994], [3.854, 1.133, 13.877], [3.16, 9.106, 23.367], [6.662, 5.326, 21.98], [1.411, 10.253, 23.789], [10.283, 0.189, 19.505], [4.909, 10.253, 23.79], [1.407, 7.812, 23.742], [8.412, 4.999, 23.796], [3.892, 7.644, 16.271], [4.565, 10.395, 17.695], [6.66, 9.106, 23.37], [3.31, 9.513, 16.333], [1.41, 6.441, 22.272], [6.661, 0.073, 21.975], [3.158, 7.851, 21.787], [8.411, 6.691, 20.249], [1.446, 6.443, 20.109], [1.497, 1.942, 16.556], [5.941, 7.094, 13.21], [4.774, 1.638, 20.091], [0.293, 8.719, 15.42], [9.11, 10.121, 13.749], [8.414, 8.56, 16.444], [2.812, 6.295, 15.157], [6.925, 7.421, 16.491], [3.749, 9.611, 19.249], [2.244, 1.258, 12.322], [8.538, 4.076, 14.577], [2.539, 8.889, 11.082], [1.092, 9.445, 13.115], [1.018, 8.97, 19.572], [1.818, 5.049, 18.392], [0.088, 6.448, 17.817], [2.58, 6.538, 10.988], [4.204, 4.084, 15.771], [5.896, 1.574, 17.483]]}, "run_times": ["melt and quench of 2 cells with the learned potential PET-MAD, 64 runs (164 atoms): 2,207 to 5,026 s each on 4 vCPUs (AMD EPYC, Intel Xeon).", "r²SCAN relaxation, 128 runs (164 atoms): 118 to 1,129 s each on 16 vCPUs (AMD EPYC, Intel Xeon).", "HSE06 single point, 4 runs (164 atoms): 443 to 894 s each on 16 vCPUs (AMD EPYC, Intel Xeon)."]}